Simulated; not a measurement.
{"formula": "TbFe3(BO3)4", "space_group": "R32", "property": "surface energy and band edges", "of": {"face": "(1 1 -2 3)", "terminations": ["O (out of BO), with half a plane of B at 0.74 Å, Tb at 0.85 Å, O (out of 3 O) at 1.06 Å, O at 1.18 Å, O at 1.55 Å, half a plane of Fe at 2.07 Å, BO at 2.21 Å, 2 O at 2.41 Å, half a plane of O at 2.58 Å and Fe at 2.87 Å beneath it as cut", "half a plane of O, with half a plane of Fe at 0.54 Å, B at 0.64 Å, 2 O at 0.96 Å, 2 O (out of 3 O) at 1.59 Å, half a plane of B at 1.87 Å, Fe at 1.98 Å, 2 O at 2.25 Å, 2 O at 2.43 Å, B (out of BO) at 2.65 Å and 2 Fe at 2.77 Å beneath it as cut"]}, "method": {"name": "r²SCAN+U (U = 2.5 eV on Fe) on a slab, with HSE06 for the band edges that are marked so", "program": "our DFT code", "known_error": "Magnets with a gap are untested, and on ten faces of other crystals ionisation energies were on average 0.8 eV too low in r²SCAN and 0.4 eV off in HSE06, and up to 1.7 and 1.1 too low. No slab in those tests had a U."}, "notes": ["The slab was started in the crystal's magnetic order, and no other was tried at the face.", "The band edges are the crystal's own, and leave out the face's states in the gap, which either side may hold.", "The moments are sizes, for each element's outermost atoms, however deep those lie. Each is within a sphere whose radius is about 0.4 of its atom's shortest bond, so a change in that bond at the face changes the value by that alone.", "The cut isn't flat, but goes round some atoms.", "The cut breaks 10.1 Fe–O (1.98 to 2.04 Å) and 3.4 Tb–O (2.35 Å) bonds per nm², for the two new faces together.", "The slab's two sides differ, so its energy and stress are their means, and any pair of numbers is in the order of the terminations.", "With a U, the d or f electrons at a face may have several states, and no other was sought.", "The band edges leave out the 4f levels of Tb, which may really lie in the gap and set the ionisation energy or the affinity.", "The slab is bare and stoichiometric. A learned potential (PET-OMat) chose its cut and starting positions, from which r²SCAN+U relaxed it, with its middle held. A reconstruction may have been missed.", "The remaining notes are on the crystal's structure and ground state.", "Tb is calculated as trivalent, with its 4f electrons held in the core, so their moment and levels are left out. Its PAW file is pslibrary's, regenerated with an added f projector that was set by agreement with VASP.", "Tb's filled 4f level can really lie above the anions' bands, and narrow the gap greatly.", "In our tests on oxides, the gap in r²SCAN with a U missed measured ones by 0.5 eV on average, and was about as often too wide as too narrow.", "r²SCAN+U can choose the wrong magnetic order, or give one to a crystal that really has none."], "caution": "Some of these results are doubtful; see the notes after them.", "values": {"mean_surface_energy_J_per_m2": 1.02, "ionisation_energy_eV": [7.08, 7.23], "electron_affinity_eV": [4.39, 4.54], "ionisation_energy_hse06_eV": [7.88, 8.0], "electron_affinity_hse06_eV": [4.11, 4.22], "filled_surface_states_above_valence_top_eV": 0.68, "empty_surface_states_below_conduction_bottom_eV": 0.45, "mean_tensile_surface_stress_averaged_over_directions_N_per_m": 1.1, "outer_atoms_move_out_from_slab_middle_A": [{"O": -0.25}, {"O": -0.07}], "moment_within_spheres_of_topmost_atoms_μB": [{"Fe": 3.92}, {"Fe": 3.76}], "their_moment_within_spheres_in_the_crystal_μB": [{"Fe": 4.04}, {"Fe": 4.04}]}, "structure": {"cell": {"a": 9.56, "c": 7.58}, "sites": [["Tb", "3a", 0, 0, 0], ["Fe", "9d", 0.4518, 0, 0], ["B", "3b", 0, 0, 0.5], ["B", "9e", 0.5504, 0, 0.5], ["O", "9e", 0.1438, 0, 0.5], ["O", "9e", 0.4069, 0, 0.5], ["O", "18f", 0.0231, 0.8133, 0.1812]], "relaxed_in": "r²SCAN+U (U = 2.5 eV on Fe)", "starting_structure": "a calculated one from the Materials Project", "slab": {"atoms": 320, "thickness_A": 17.9, "surface_cell": {"a": 12.14, "b": 15.45, "gamma": 72.6}}}, "ground_state": {"method": "r²SCAN+U", "program": "our DFT code", "energy_above_hull_meV_per_atom": 19, "magnetic_order_without_4f_moments": "antiferromagnetic"}, "notes_on_the_results": {"notes": ["The surface stress isn't converged with thickness: a thinner slab gives 1.5 N/m.", "Another cut of this face gives 1.04 J/m², as the mean of its two sides."]}, "run_times": {"this_property": ["The learned potential PET-OMat, first guess at the structure, which DFT may not use (40 atoms): 14 s on 4 vCPUs (AMD EPYC).", "The learned potential PET-OMat, screening and relaxations of candidate slabs, 5 runs: from 8 s (at most 96 atoms) to 15 min (at most 200 atoms, 9 faces) on 16 vCPUs, summing to 28 min.", "Our DFT code, r²SCAN+U single point, 19 runs (spin-polarised): from 43 s (80 atoms, 4 k-points, cell with vacuum) to 18 min (320 atoms, 4 k-points, cell with vacuum) on 16 vCPUs (Intel Xeon), summing to 1.7 h.", "Our DFT code, r²SCAN+U relaxation in a fixed cell, 6 runs (spin-polarised, cell with vacuum): from 3.4 min (80 atoms, 6 k-points, 7 steps) to 16 min (200 atoms, 4 k-points, 6 steps) on 16 vCPUs (Intel Xeon), summing to 51 min.", "Our DFT code, r²SCAN+U relaxation in a fixed cell, 2 runs (320 atoms, 4 k-points, spin-polarised, cell with vacuum): 12 min (6 steps) and 16 min (7 steps) on 32 vCPUs (Intel Xeon).", "Our DFT code, r²SCAN+U single point with band energies, 4 runs (spin-polarised): from 21 s (40 atoms, 3×3×3 k-mesh, bands at 1 k-point) to 56 min (320 atoms, 4 k-points, bands at 14 k-points, cell with vacuum) on 16 vCPUs (Intel Xeon), summing to 86 min.", "Our DFT code, r²SCAN+U single point with band energies (320 atoms, 4 k-points, bands at 14 k-points, spin-polarised, cell with vacuum): 35 min on 32 vCPUs (Intel Xeon).", "Our DFT code, HSE06 single point with band energies (40 atoms, 3×3×3 k-mesh, bands at 3 k-points, spin-polarised): 9.1 min on 16 vCPUs (AMD EPYC).", "Our DFT code, HSE06 single point, 4 runs (spin-polarised, cell with vacuum): from 56 min (200 atoms, 1 k-point) to 1.7 h (80 atoms, 4 k-points) on 32 vCPUs (Intel Xeon), summing to 5.0 h.", "Together these used 267 vCPU-hours.", "These runs were for 4 cuts of its faces together."]}}